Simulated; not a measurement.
{"formula": "HfSnO4", "space_group": "Cmmm", "property": "point defect", "of": {"defect": "Cl on O's site", "site": ["O", "4i", 0, 0.3062, 0]}, "method": {"name": "HSE06 supercell at one k-point, with the atoms held where r²SCAN left them after a search in PBEsol, and corrected for its size", "program": "VASP 6.6.1, with our DFT code for the band gap and the permittivities, and pydefect 0.10.1 for the correction", "known_error": "Twenty donors' levels were 0.13 eV from measured ones on average, but the eight deeper than 0.1 eV were 0.3 off and the worst 1.2."}, "notes": ["Charges from +1 to −1 were calculated, in a supercell of 72 atoms whose images lie 9.6 Å apart. There, at one mean-value k-point, away from Γ, VASP relaxed twelve defect structures with PBEsol, and then, with r²SCAN, the best at each charge that the defect held. A relaxation stops, often at its first step in the second functional, once it is predicted to gain under 4 meV more in the first or 8 meV in the second, and that gain is counted. One that runs out of steps may have up to 50 meV left. The size correction (after Kumagai and Oba) uses a static permittivity of 14.2 to 17.7 by axis. Of two sites it is on the one that is lowest at a charge of +1, by 0.08 eV in PBEsol. Its other charges were started only there, and on another site its levels may differ.", "VASP then ran HSE06 on three of the defect's structures and on the perfect cell, with the atoms held. Those are the states that were stable in r²SCAN or might become so, and the hybrid hasn't tested any other charge. The valence-band top is the perfect cell's highest level, moved by r²SCAN's step from its k-point to the true top, and the gap of 4.1 eV is HSE06's by our DFT code. These values leave out spin–orbit coupling, which hardly changes the ground state's gap.", "Only the nearest neighbours are listed, so longer bonds may be left out.", "The remaining notes are on the crystal's structure and ground state.", "The gap in r²SCAN is typically 20 to 30% too narrow, by our tests."], "caution": "Some of these results are doubtful; see the notes after them.", "structure": {"cell": {"a": 6.779, "b": 6.831, "c": 3.201}, "sites": [["Hf", "2a", 0, 0, 0], ["Sn", "2c", 0.5, 0, 0.5], ["O", "4h", 0.1957, 0, 0.5], ["O", "4i", 0, 0.3062, 0]], "relaxed_in": "r²SCAN", "starting_structure": "a calculated one, made by putting other elements into a structure from the Materials Project or the Crystallography Open Database and relaxing it with the learned potential PET-OMat"}, "values": {"host_band_gap_eV": 4.12, "stable_charges": [1, 0], "further_charges_may_be_stable": true, "transition_levels": [{"charges": "+1/0", "above_valence_band_eV": 4.1, "below_conduction_band_eV": 0.02, "kind": "shallow donor"}]}, "ground_state": {"method": "r²SCAN", "program": "our DFT code", "energy_above_hull_meV_per_atom": 26, "magnetic_order": "none"}, "notes_on_the_results": {"notes": ["As the Fermi level rises through the gap, the defect's charge goes from +1 to 0. (+1/0) is shallow: no deeper state of its electron was found, and a hydrogen-like model with a calculated band mass of 0.37 free-electron masses binds it by roughly 0.019 eV. No negative state was found to be stable in the gap (but no starting structure put a second electron into the first one's distortion).", "Counting from the valence-band top, the study from r²SCAN's energies, in the same gap, has (+1/0) at 4.08 eV. That study's energy at a charge of 0 isn't plain r²SCAN's, whose self-interaction tends to spread a carrier. The trapped electron's energy is taken from its orbital, as calculated in the same structure without that carrier. Not all of that study's levels are settled.", "At a charge of +1, it has 1 Hf at 2.40 Å, 2 Sn at 2.40 Å and 5 O at 2.78 to 2.86 Å, where O had 2 Sn at 2.08 Å, 1 Hf at 2.09 Å and 5 O at 2.65 to 2.95 Å, and lies 0.3 Å off the site.", "At a charge of −1 the extra electrons spread widely from each of the search's usual starting structures that settled in PBEsol, whose conduction band lies too low. So three distorted starting structures were relaxed again at a k-point where that band lies 0.75 eV higher. The lowest structure that kept those electrons localised was relaxed in r²SCAN at the usual k-point, and kept them there too.", "A shallow level's depth isn't the hybrid's own, since the model takes its mass and permittivity from the study in r²SCAN. HSE06 often makes so wide a gap too narrow, by a few tenths of an eV or, in the widest, by over 2 eV, so levels may lie further from one edge or both than is given, and one just inside the true gap may be missed."]}, "run_times": {"this_property": ["Our DFT code, r²SCAN single point (6 atoms, 128 k-points): 15 s on 4 vCPUs (AMD EPYC 7R43).", "Our DFT code, HSE06 single point (6 atoms, 64 k-points): 5 s on 16 vCPUs (AMD EPYC).", "Our DFT code, r²SCAN single point with band energies (6 atoms, 250 k-points, bands at 4 k-points): 7 s on 4 vCPUs (Intel Xeon Platinum 8488C).", "Our DFT code, r²SCAN DFPT Γ-point phonons, permittivity and Born charges with their ground state (6 atoms, 128 k-points, further k-points of its own for the field's response): 26 s on 4 vCPUs (Intel Xeon 6975P-C).", "pydefect, finite-size charge corrections, 17 runs: 2 to 5 s each on 4 vCPUs, summing to 51 s.", "Its runs, timed or not, include those on the perfect crystal, and the semilocal search for the defect's structures."]}}